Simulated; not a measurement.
{"formula": "Na3NbBr7", "space_group": "Cm", "property": "refractive index and optical absorption", "method": {"name": "r²SCAN+rVV10 by independent particles, moved to HSE06's gap, without excitons, local fields, phonons or spin–orbit coupling", "program": "dft", "known_error": "We have no test on magnets, and in our tests on 54 other crystals with direct gaps over 1.2 eV, it missed the refractive index measured below the gap by 3% on average."}, "notes": ["The onsets share the error of HSE06's gap. In our one test on a magnet of a 4d or 5d metal HSE06's gap was about 2 eV wider than the measured one, and in 44 magnetic insulators of 3d metals it missed by 0.7 eV on average.", "The remaining notes are on the crystal's structure and ground state.", "Without a U, the gap in r²SCAN+rVV10 of a compound with moments on an open d shell can be several times too narrow.", "r²SCAN+rVV10 can choose the wrong magnetic order, or give one to a crystal that really has none."], "caution": "Some of these results are doubtful; see the notes after them.", "structure": {"cell": {"a": 11.714, "b": 8.87, "c": 7.043, "beta": 94.53}, "sites": [["Na", "2a", 0, 0, 0], ["Na", "4b", 0.1814, 0.2699, 0.4773], ["Nb", "2a", 0.6744, 0, 0.9821], ["Br", "2a", 0.0816, 0, 0.3795], ["Br", "2a", 0.5446, 0, 0.2623], ["Br", "2a", 0.8091, 0, 0.6934], ["Br", "4b", 0.0467, 0.296, 0.8084], ["Br", "4b", 0.3028, 0.2924, 0.1324]], "relaxed_in": "r²SCAN+rVV10", "starting_structure": "a calculated one from the Alexandria database"}, "values": {"refractive_index_at_long_wavelengths": 1.84, "electronic_permittivity": 3.37, "refractive_index_at_589_nm": 1.88, "refractive_index_at_589_nm_by_polarisation": {"at 32° from a": 1.83, "along b": 1.89, "at 37° from c": 1.91}, "birefringence_at_long_wavelengths": 0.068, "birefringence_at_589_nm": 0.082, "abbe_number": null, "onset_of_direct_absorption_at_1_per_μm_eV": 1.67, "onset_above_band_gap_eV": 0.12, "onset_of_direct_absorption_at_10_per_μm_eV": 3.14, "direct_absorption_at_589_nm_per_μm": 0.049, "efficiency_of_an_ideal_solar_cell_0.5_μm_thick_by_direct_absorption_percent": 7.6}, "ground_state": {"method": "r²SCAN+rVV10", "program": "dft", "energy_above_hull_meV_per_atom": 93, "magnetic_order": "antiferromagnetic", "kind_of_order_is_decided_in_this_method": false}, "notes_on_the_results": {"notes": ["Every transition is moved up by 1.07 eV, which makes the least direct gap 1.64 eV, as in HSE06. The band gap in HSE06 is 1.54 eV, and without phonons nothing is absorbed between the two.", "The transition across r²SCAN+rVV10's least direct gap is forbidden or nearly so: its Kane energy 2|p|²/m is under 0.01 eV. No transition at that point up to 3.0 eV higher has a mean Kane energy of 1 eV.", "Some polarisation reaches 1 per μm at 1.66 eV, but from 1.81 to 2.93 eV none does, and only at 3.00 eV do they all. The first polarisation lies along a and the last nearly perpendicular to the bc plane, 13° apart. In between, the strongest absorption falls back to 0.00 per μm, at 2.52 eV.", "Up to 9 eV, the mean ε₂, smoothed by 0.1 eV, has peaks of 0.59 at 1.7 eV, 2.6 at 4.2 eV, 3.1 at 6.5 eV and 3.4 at 7.9 eV.", "Light of 589 nm lies above the direct gap, so the index there is the real part of a complex one, which we haven't tested and which can change fast with the wavelength. The mean index rises by 0.1535 from 656 to 486 nm, for an Abbe number of 5.7, which doesn't count, since the crystal absorbs at or near those wavelengths.", "Sunlight (AM1.5G) offers 27.5 mA/cm² above the band gap of 1.54 eV, of which a film 500 nm thick on a mirror, with no reflection at its front, absorbs 6.9 by direct transitions. With only the radiative loss of a perfect absorber with that gap, a film's efficiency would be 7.6%. That is as uncertain as the absorption near the edge.", "The shift exceeds the gap that it corrects, so the strength of the absorption near the edge is uncertain. Where that absorption is strong, the index is uncertain too, even at long wavelengths. In a magnet one shift for all transitions is crude, and those within an ion's own shell, which colour many such crystals, are missing.", "A weaker band lies below the main absorption, and the onset at 1 per μm may be either's.", "The remaining notes are on the crystal's structure and ground state.", "The magnetic order is undecided, since the lowest states are too close to rank with confidence. The spins lie 7.0 Å or more apart and hardly couple, so they would be paramagnetic at all but the lowest temperatures.", "The gap depends on the order: in r²SCAN+rVV10 and on the same k-points, another state, with a net moment of 1.0 μB per formula unit, has a gap that is 0.14 eV narrower."]}, "run_times": {"this_property": ["HSE06 single point with band energies (22 atoms, 16 k-points, bands at 3 k-points, spin-polarised): 38 s on 32 vCPUs (AMD EPYC).", "r²SCAN+rVV10 single point with independent-particle optics (22 atoms, 72 k-points, 224 bands, k·p interpolation between the k-points, spin-polarised): 4.3 min on 16 vCPUs (Intel Xeon).", "r²SCAN+rVV10 single point with independent-particle optics (22 atoms, 72 k-points, 1 k-point for the optics, 46 empty bands, spin-polarised): 54 s on 16 vCPUs (AMD EPYC).", "Together these used 1.7 vCPU-hours."]}}